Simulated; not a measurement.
{"formula": "CaLaTi2O6", "space_group": "P2", "property": "relaxed structure and formation energy", "method": {"name": "r²SCAN+U (U = 1.4 eV on Ti)", "program": "dft", "known_error": "On oxides and halides with a U in our tests, it missed measured formation enthalpies by 0.03 eV per atom and volumes by 1% on average. Its competing phases and elements may have used any of our builds. Put on one zero, their energies agreed within 0.13 meV per atom in nine of ten, but about one magnetic run in fifty ended in another state."}, "notes": ["A learned potential took the relaxation's first steps, and DFT finished it. No distortion of lower symmetry was looked for, except any that an order of spins or orbitals brings, so the crystal may be unstable against one.", "The hull is built from a list of measured and predicted phases of these elements, in the same method. Most of those were relaxed by a learned potential and then loosely by DFT, which in a few left the potential's cell as it was.", "The energies of the metals with a U, and of O₂, F₂ and Cl₂, each have a shift that is fitted to measured formation enthalpies.", "A label such as Ca1 counts that element's sites, in the structure's order.", "The formation energy is relative to fcc Ca, double hcp La, Ti's fitted energy and O₂'s fitted energy.", "Its gap is called direct or indirect in the zone of the magnetic cell, which is twice as large as the crystal's primitive cell and folds its bands.", "In our tests on six oxides and oxyhalides of Ti or V with one d electron, the gap in r²SCAN with a U was 0.1 to 0.7 eV too narrow in three, but about 0.8 too wide in the three whose measured gaps are only 0.1 to 0.2 eV.", "r²SCAN+U can choose the wrong magnetic order, or give one to a crystal that really has none.", "A U can give moments to a compound with one d electron that really has none, as it does the metal SrVO₃, and VO₂, whose ions really pair.", "With a U, an order of the d orbitals can distort a crystal far more than it really does."], "caution": "Some of these results are doubtful; see the notes after them.", "values": {"formation_energy_eV_per_atom": -3.507, "energy_above_hull_meV_per_atom": 12, "band_gap_eV": 0.29, "gap_is_direct": false, "least_direct_gap_eV": 0.56, "density_g_per_cm3": 5.17, "volume_Å3_per_atom": 11.91, "magnetic_order": "antiferromagnetic", "kind_of_order_is_decided_in_this_method": false, "net_moment_μB_per_formula_unit": 0.0, "dimensions_of_bonding": 3, "is_polar": true, "nearest_neighbours_Å": {"Ti–O": 1.95, "Ca–O": 2.37, "La–O": 2.38}, "neighbours": {"Ca1": "12 O (5 at 2.37 to 2.49 and 7 at 2.83 to 3.20 Å) [distorted CaO₁₂ cuboctahedron]", "Ca2": "9 O (5 at 2.37 to 2.47 and 4 at 2.83 to 3.01 Å) [3 more O at 3.13 to 3.20 Å]", "La1 and La2": "11 O at 2.38 to 3.08 Å [1 more O at 3.18 to 3.19 Å]", "Ti1": "6 O (2 at 1.95, 2 at 1.96 and 2 at 1.99 Å) [TiO₆ octahedron]", "Ti2": "6 O at 1.98 to 2.05 Å [TiO₆ octahedron, angles 86 to 93°]", "O1 and O4": "2 Ti at 1.98 to 1.99 Å (151° apart), 1 Ca at 2.37 Å and 2 La at 2.83 Å", "O2 and O3": "2 Ti at 1.99 Å (153° apart), 1 La at 2.38 to 2.39 Å and 2 Ca at 2.83 Å", "O5 and O8": "2 Ti at 1.95 to 2.04 Å (158 to 159° apart), 1 Ca at 2.41 to 2.42 Å and 2 La (1 at 2.53 to 2.55 and 1 at 2.96 to 2.98 Å)", "O6 and O7": "2 Ti at 1.96 to 2.05 Å (158 to 160° apart), 2 Ca (1 at 2.47 to 2.49 and 1 at 3.01 to 3.04 Å) and 2 La (1 at 2.47 and 1 at 3.08 Å)"}, "shortest_distances_of_other_pairs_Å": {"Ca–Ti": 3.31, "La–Ti": 3.34, "Ca–La": 3.83, "Ti–Ti": 3.84}, "lowest_mixture_of_other_formulas": [{"formula": "Ca3LaTi4O12", "space_group": "Pm", "share_of_atoms": 0.667, "formation_energy_eV_per_atom": -3.488, "structure_is_by_analogy": true}, {"formula": "LaTiO3", "space_group": "Pnma", "share_of_atoms": 0.333, "formation_energy_eV_per_atom": -3.576, "structure_is_from": "the Materials Project"}], "energy_above_that_mixture_meV_per_atom": 10}, "structure": {"cell": {"a": 5.548, "b": 5.569, "c": 7.709, "beta": 90.77}, "sites": [["Ca", "1a", 0, 0, 0], ["Ca", "1d", 0.5, 0.5004, 0.5], ["La", "1b", 0, 0.0257, 0.5], ["La", "1c", 0.5, 0.5269, 0], ["Ti", "2e", 0.0001, 0.5159, 0.2491], ["Ti", "2e", 0.4986, 0.0153, 0.7491], ["O", "1a", 0, 0.4252, 0], ["O", "1b", 0, 0.5978, 0.5], ["O", "1c", 0.5, 0.0983, 0], ["O", "1d", 0.5, 0.9262, 0.5], ["O", "2e", 0.2339, 0.771, 0.7979], ["O", "2e", 0.2414, 0.2682, 0.2985], ["O", "2e", 0.2498, 0.7556, 0.2043], ["O", "2e", 0.2555, 0.284, 0.7046]], "relaxed_in": "r²SCAN+U (U = 1.4 eV on Ti)", "before_relaxation": {"source": "a calculated one, made by putting other elements into a structure from the Materials Project or the Crystallography Open Database and relaxing it with the learned potential PET-OMat", "space_group": "R32", "cell": {"a": 5.568, "c": 13.452}, "sites": [["Ca", "3a", 0, 0, 0], ["La", "3b", 0, 0, 0.5], ["Ti", "6c", 0, 0, 0.2507], ["O", "9d", 0.4296, 0, 0], ["O", "9e", 0.5642, 0, 0.5]]}}, "notes_on_the_results": {"notes": ["The crystal's structure is within 0.1 Å of space group C2.", "The crystal's relaxation began in space group R32 with 10 atoms in the primitive cell, and didn't keep that symmetry.", "Through its 12 O, Ca1 shares faces with 6 La and 8 Ti, and corners with 10 Ca. Through its 9 O, Ca2 shares faces with 4 La and 2 Ti, edges with 2 La and 6 Ti, and corners with 8 Ca. Through its 11 O, La1 shares faces with 4 Ca and 6 Ti, edges with 2 Ca and 2 Ti, and corners with 10 La. Through its 11 O, La2 shares faces with 6 Ca and 6 Ti, edges with 2 Ti, and corners with 10 La. Through its 6 O, Ti1 shares faces with 3 Ca and 3 La, edges with 1 Ca and 1 La, and corners with 6 Ti (Ti–O–Ti 151 to 160°). Through its 6 O, Ti2 shares faces with 2 Ca and 3 La, edges with 2 Ca and 1 La, and corners with 6 Ti (Ti–O–Ti 151 to 160°).", "The crystal lies 12 meV per atom above another structure of this formula, one built by analogy with a form of CaPrTi₂O₆, in space group Pc. That structure has a formation energy of −3.519 eV per atom and 11.9 Å³ per atom, and is listed with 20 atoms in its primitive cell. On its own mesh of k-points, that structure's gap is 0.3 eV in r²SCAN+U (a full calculation may find another magnetic order, and a gap that differs by about 1 eV).", "The magnetic order is undecided, since the states that were compared may fill their orbitals differently.", "Against the structure on which the magnetic orders were first compared, the lowest one's relaxation strains the crystal by up to 1.5% and shifts atoms by up to 0.26 Å.", "Occupations of the d shells' natural orbitals, out of 1 for each spin, with U = 1.4 eV on Ti: Ti1, majority 0.29, 0.28, 0.27, 0.20, 0.16 and minority 0.29, 0.28, 0.16 × 2, 0.15; Ti2, majority 0.85, 0.25, 0.22, 0.13 × 2 and minority 0.23, 0.21, 0.12, 0.11, 0.09.", "The electrons with a U may settle in several states, and this is the lowest that a search found in this cell. The orbitals with a U have less symmetry than the starting structure, and the atoms were free to follow."]}, "run_times": {"relaxation_and_ground_state": ["r²SCAN+U single point, 15 runs: from 9 s (10 atoms, 196 k-points, light settings) to 46 s (40 atoms, 12 k-points, spin-polarised, light settings) on 4 vCPUs (AMD EPYC), summing to 5.5 min.", "r²SCAN+U single point, 8 runs (spin-polarised): from 12 s (20 atoms, 108 k-points, light settings) to 70 s (40 atoms, 64 k-points, light settings) on 16 vCPUs (AMD EPYC), summing to 3.4 min.", "r²SCAN+U search for the lowest filling of the orbitals, 5 runs (spin-polarised, light settings): from 33 s to 2.2 min (both of those: 10 atoms, 3×3×3 k-mesh) on 4 vCPUs (AMD EPYC), summing to 7.3 min.", "r²SCAN+U relaxation, 14 runs (spin-polarised): from 16 s (10 atoms, 7×7×7 k-mesh, 6 steps) to 19 min (40 atoms, 100 k-points, 21 steps) on 16 vCPUs (AMD EPYC), summing to 34 min.", "r²SCAN+U single point, 2 runs (10 atoms, spin-polarised): 20 s (4×4×4 k-mesh) and 46 s (196 k-points, light settings) on 4 vCPUs (AMD EPYC).", "r²SCAN+U single point with band energies, 2 runs (40 atoms, 256 k-points, spin-polarised): 2.9 min (bands at 48 k-points) and 4.0 min (bands at 108 k-points) on 16 vCPUs (AMD EPYC).", "Together these used 13 vCPU-hours."]}}